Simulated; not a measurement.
{"formula": "SmHoBr3", "space_group": "C2/m", "property": "refractive index and optical absorption", "method": {"name": "r²SCAN+rVV10 by independent particles, moved to HSE06's gap, without excitons, local fields, phonons or spin–orbit coupling", "program": "our DFT code", "known_error": "We have no test with 4f electrons held in the core, and in our tests on 54 other crystals with direct gaps over 1.2 eV, it missed the refractive index measured below the gap by 3% on average."}, "notes": ["The 4f electrons of Sm and Ho are held in the core, so every transition from or to them is missing, and the real crystal can absorb light below these onsets.", "The onsets share the error of HSE06's gap. In our tests on six semiconductors with 4f electrons in the core, HSE06's gap was narrower than the measured one, mostly an edge of absorption, by 0.35 eV on average and by up to 0.6.", "Coordinates of k are in the reciprocal axes of the conventional cell.", "The remaining notes are on the crystal's structure and ground state.", "Sm and Ho are calculated as trivalent, with their 4f electrons held in the core, so those moments and levels are left out. Their PAW files are pslibrary's, regenerated with an added f projector that was set by agreement with VASP.", "Sm's empty 4f level may really lie below the conduction band, and narrow the gap. Sm is really divalent in salts such as its diiodide, but is held trivalent here. This crystal's salt-forming anions can't take three electrons from each Sm, so it may really hold Sm²⁺, with another gap, volume and energy, or lie above a mixture that does."], "caution": "The crystal's structure or ground state is in some doubt; see the notes after the results.", "values": {"refractive_index_at_long_wavelengths": 2.74, "electronic_permittivity": 7.51, "refractive_index_at_589_nm": 2.36, "refractive_index_at_589_nm_by_polarisation": {"at 6° from a": 1.68, "along b": 2.24, "nearly perpendicular to the ab plane": 3.0}, "birefringence_at_long_wavelengths": 0.308, "birefringence_at_589_nm": 1.316, "abbe_number": null, "onset_of_direct_absorption_at_1_per_μm_eV": 1.31, "onset_above_band_gap_eV": 0.21, "onset_of_direct_absorption_at_10_per_μm_eV": 1.43, "direct_absorption_at_589_nm_per_μm": 22, "efficiency_of_an_ideal_solar_cell_0.5_μm_thick_by_direct_absorption_percent": 26.8}, "structure": {"cell": {"a": 16.295, "b": 3.906, "c": 10.781, "beta": 119.27}, "sites": [["Sm", "4i", 0.1358, 0, 0.2877], ["Ho", "4i", 0.4184, 0, 0.0474], ["Br", "4i", 0.0506, 0, 0.7384], ["Br", "4i", 0.2257, 0, 0.1148], ["Br", "4i", 0.344, 0, 0.4865]], "relaxed_in": "r²SCAN+rVV10", "starting_structure": "a calculated one from the Alexandria database"}, "ground_state": {"method": "r²SCAN+rVV10", "program": "our DFT code", "energy_above_hull_meV_per_atom": 0, "magnetic_order_without_4f_moments": "none"}, "notes_on_the_results": {"notes": ["Every transition is moved up by 0.40 eV, which makes the least direct gap 1.24 eV, as in HSE06. The band gap in HSE06 is 1.10 eV, and without phonons nothing is absorbed between the two.", "The transition across r²SCAN+rVV10's least direct gap, at a point near k = (0.06, 0.36, 0), is weak: its Kane energy 2|p|²/m is 0.01 eV, as a mean over polarisations. No transition at that point up to 3.0 eV higher has a mean Kane energy of 1 eV.", "Some polarisation reaches 1 per μm at 1.28 eV, and at 1.38 eV all of them do, a spread of 0.10 eV. The first polarisation lies at 26° from c and the last at 53° from c, 79° apart.", "Up to 8 eV, the mean ε₂, smoothed by 0.1 eV, has peaks of 8.1 at 1.9 eV and 6.6 at 2.5 eV.", "Light of 589 nm lies above the direct gap, so the index there is the real part of a complex one, which we haven't tested and which can change fast with the wavelength. The mean index doesn't rise from 656 nm to 486, where it is 2.76 and 2.12, so it has no Abbe number.", "Sunlight (AM1.5G) offers 44.2 mA/cm² above the band gap of 1.10 eV, of which a film 500 nm thick on a mirror, with no reflection at its front, absorbs 36.2 by direct transitions. With only the radiative loss of a perfect absorber with that gap, a film's efficiency would be 26.8%.", "The remaining notes are on the crystal's structure and ground state.", "The crystal's strongest bonds, judged by their lengths, formed layers before its relaxation, and now form a three-dimensional network."]}, "run_times": {"this_property": ["Our DFT code, HSE06 single point with band energies (10 atoms, 81 k-points, bands at 9 k-points): 7.9 min on 16 vCPUs (Intel Xeon).", "Our DFT code, r²SCAN+rVV10 single point with independent-particle optics (10 atoms, 108 k-points, 116 bands, k·p interpolation between the k-points): 1.9 min on 4 vCPUs (Intel Xeon).", "Our DFT code, r²SCAN+rVV10 single point with independent-particle optics (10 atoms, 108 k-points, 1 k-point for the optics, 37 empty bands): 63 s on 4 vCPUs (Intel Xeon).", "Together these used 2.3 vCPU-hours."]}}